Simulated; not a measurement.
{"film": "RuAl", "face": "RuAl(100)", "precursor": "Ru(C6H6)(chd)", "co_reactants": ["Al(CH3)3"], "abbreviations": {"chd": "1,3-cyclohexadiene, C6H8", "C6H6": "benzene, C6H6"}, "about": "A calculated cycle of thermal atomic layer deposition (ALD), in growth on one face of the film itself, so it says nothing of nucleation on another material. Its values are calculated, and use a measurement only where they say so. The precursor and the process may never have been tried, and volatility wasn't calculated. * marks an adsorbed species, (g) a gas and (s) a solid. Formulas show which atoms are joined, and no multiple bonds.", "caveat": "In rev-vdW-DF2's tests of this slab with Cl, CO and an adatom, a finer k-mesh than the energies' moved an energy of adsorption by up to 0.02 eV (0.9%), a wider cell (where the site was the same) by 0.02 eV (0.9%), and more held layers by 0.02 eV (1.2%), where the percentages are of those energies' mean size.", "series": ["Thermal ALD on RuAl(100) with Al(CH3)3, in which the metal's precursor changes", "Thermal ALD on RuAl(100) from Ru(C6H6)(chd), in which the co-reactant changes", "Thermal ALD from Ru(C6H6)(chd) and Al(CH3)3, in which the film or its face changes"], "conditions": "Ru(C6H6)(chd) at 10 Pa for 2 s, then Al(CH3)3 at 100 Pa for 10 s, each followed by 5 s in vacuum. Single Al(CH3)3 units are in equilibrium with larger molecules, which are taken to land as such units with no barrier.", "method": {"slab": "The slab was cut from the crystal at rev-vdW-DF2's lattice (a = 2.993 Å), and is 8.8 Å thick, with its lowest 57% of atoms held and Al outermost. In rev-vdW-DF2 it had the lowest surface energy of 8 endings of 5 low-index faces that aren't polar, each in its smallest cell, at chemical potentials midway between those of the film's equilibria with its two neighbouring solids.", "dft": "Plane-wave PAW DFT in our DFT code. Each adsorbed fragment and each step was calculated alone on a slab about 11 to 14 Å wide. Learned potentials proposed poses and paths, and rev-vdW-DF2 gave the structures and the adsorbates' harmonic vibrations. r²SCAN+rVV10, optB88-vdW and RPBE are single points on those. optB88-vdW is close kin to rev-vdW-DF2, so their agreement shows little. RPBE has no dispersion, and can leave a molecule unbound on those structures, which acts as a false barrier to its landing, so its kinetics means little for bulky precursors.", "network": "The steps were listed by rule: the loss of each ligand, the scissions of small fragments, chosen transfers of H and of ligands, and the ways to volatile products. A step outside that list may be faster. A metal complex or silane that any of our cycles doses is taken only in the pose in which it lands, even where a step makes it on the face. Some have a form that is lower by 0.2 to about 2 eV, so such a step can be far too slow. A larger ligand breaks down only by the one or two routes that a rough search with the learned potential PET-MAD found easiest, and takes H in one order. That choice matters: for one Ru precursor, adding other cycles' carbon fragments cut the growth 7 to 600 times, and the precursor's own deposition thousands of times. The co-reactant by itself runs on all this cycle's steps, which depend on the precursor's ligands, so its own deposit, and whether growth counts as self-limited, can differ greatly between cycles on one face.", "rates": "Harmonic transition-state theory, on the adsorbates' own modes less a saddle's lowest, with those under 50 cm⁻¹ raised to that, and ideal gases with their full entropy. There's no tunnelling, and equivalent paths count once. Diffusion and a molecule's landing in its adsorbed state are assumed to have no barrier. An atom joins or leaves a solid, with no barrier, as a bare adatom. On a flat face a lone one usually lies well above the solid, so the last ligand may leave more easily at a real step or island. A metal atom can also do so with one of the face's O, as at a kink, and in a further run with one halogen. Either can give etching, which may or may not be real. Where DFT's layers of a compound film's own elements, or of Al or Zn, gather into islands, atoms also pass straight between those and the solids, which can speed etching as well as growth, though a step's values are a lone adatom's. Other atoms first have to leave theirs.", "simulation": "Our own mean-field rate equations, with 15 sites a nm² and nothing fitted to measurements, ran from the clean face for up to 100 cycles. Residues can go on building up for thousands, so even a growth that isn't marked as still changing may later fall, or stop. By-products never return, one with a metal, Si or B but no C or H leaves no faster than its vapour pressure in that functional allows (where it isn't also a reactant, and the calculated solids and 100 Pa of O2 can make it up; RPBE's is often many powers of ten above the others', and can give false etching), and the face keeps its structure. In a cycle, residues stay on top and block the face, and a solid that their chemical potentials favour is only noted. The precursor was also run by itself, on the steps that all its cycles on this face share, and once more with its metal's carbides, nitrides, oxides and phosphides free to grow and one atomic layer of the film within reach. Any carbon of its own can also become graphite, with no barrier, in a third such run, and in no other. In those three its own O, and its N except on a nitride, are crowded as its other fragments are. No other solid has a surface of its own, so the model can miss the growth of an oxide that ends a real window. The cycles ended sooner only where they repeated exactly, or were very slow to integrate. Any others are marked as still changing if their deposit varied by over 5% plus 0.005 atoms a nm² in the last 30, unless they swing. A swing's mean can depend on the time steps. The metal and each calculated compound of the film's two elements can grow, with no barrier to nucleation or to mixing, though a bare metal atom reaches a compound only through its pure solid, and one atomic layer of the earlier film can react in each cycle, or in the whole of a reactant's run by itself. Many windows rest on that depth. Bare foreign adatoms that are under 1e-20 a site name no solid, unless the face also holds islands of them, or bare carbon chains.", "crowding": "A fragment's binding weakens as in DFT's layers of it, or of one with the same two or more atoms other than H, and steeply beyond the densest, which a small cell can make too sharp for a large ligand. Any other, and NH3, is raised by the layer's spreading pressure times its van der Waals footprint, and if it's volatile by at most its binding. Any attraction in DFT's layers is left out, unless single atoms gather into islands. A gas with a calculated vapour pressure counts as volatile above 1e-4 Pa, a sharp switch that can itself start or stop the growth. Only this cycle's own layers lend their curves, so another cycle on this face may crowd the same fragment differently. A molecule that may lie on top of the layer takes almost no room, so one that evaporates slowly can pile up past a layer. A metal complex's saddle is raised as its reactants are, and any other by the mean of its two sides. There are no hydrogen bonds between unlike species, so NH3 and H2O are hindered too much. In 5678 of our rev-vdW-DF2 calculations of a fragment or a saddle in a layer of another, made after this rule was chosen, the mean rise was 0.52 eV, and 0.80 eV by this rule, whose mean error was 0.50 eV (77% of the rises' mean size). 40% of those layers were of O, CO, Cl or F, and 75% on pure metals. A full layer can jam, since a step's products need their whole size in it, which can give a false lack of growth. Growth can be very sensitive to those sizes: making one residue 7% smaller cut one cycle's a hundredfold, and giving fragments that differ only in H their own sizes, in place of one, moved some onsets by over 200 K, in several functionals alike. The model also assumes that H crowds only H, that bare metal atoms crowd only each other, that a co-reactant's own O, N, halogen, Si, B, Al or Zn species crowd only each other (but for O beside a halide or oxide precursor), and that all the rest crowd each other. In DFT's layers those groups do crowd each other. The assumption stands in for a real layer's defects and for reactions on top of it, so the groups' amounts can add up to more than a real face holds. One further run has a single group. Where a layer was calculated in two cells, and its lone fragment binds more strongly in the wider one than in the narrower, that gain is left out, as is any smaller repulsion."}, "checks_against_measurements": ["This model missed our pass mark against published processes (70% of each outcome right, and temperatures within 50 K, better than guessing their median and 75% in order). So did an earlier version, whose cases guided its changes. It ran at its own doses, on flat faces, and is fitted to no case, but wasn't built blind to any. Growth counted, self-limited or not, at any temperature that the paper tried, unless one foreign solid stayed favoured. The figures are rev-vdW-DF2's. Its new cases are too few for a pass. Of 6 processes that grew the metal, it grew it in 3, but all of those are just old cases with one more dose. In 6 that grew an oxide or a nitride, it grew no metal, but nothing else either. For 7 precursors, its temperatures of decomposition were a mean 219 K from the published ones (42% of the absolute temperature; +162 K with its sign), or 120 K (23%; +40 K) if their carbon can become graphite, against 85 K for guessing their median. Many of the published ones are only upper bounds, and one is disputed. On the old cases, which are no test of the changes, it grew the metal in 19 of the 24 that did (RPBE in 4, and rev-vdW-DF2 in 2 if every adsorbate crowds every other), and wrongly in 3 of the 11 that didn't. It was off by 78 K (16%; +58 K) in 18 lowest reported temperatures of growth, against 47 K for guessing, and by 267 K (50%; +255 K) in 8 of decomposition, or 126 K (24%; +37 K) with graphite, against 86 K. Temperatures outside 50 to 650 °C count as those ends, and without graphite 9 of the 15 precursors didn't decompose below 650 °C. Most of the processes that grew the metal burn the ligands of Ru, Rh or Ir, and none confirms the model's growth from a chloride, or of a silicide or an aluminide.", "Against the tabulated enthalpies of 26 whole reactions of 12 precursors (halides, carbonyls and RuO₄), for each molecule of precursor, the mean absolute error was 1.57 eV (47% of the mean size) in rev-vdW-DF2, 1.59 (47%) in r²SCAN+rVV10, 1.94 (57%) in optB88-vdW and 1.76 (52%) in RPBE. Every one was too far uphill in every method, so the methods' spread doesn't show this error. VASP repeated three of them in all but RPBE, and was a further 0.05 to 0.36 eV uphill (2% to 13% of the error). In rev-vdW-DF2, 93 differences between them of over 0.3 eV (5.1 on average) were 15% off, and 95% had the right sign. So rev-vdW-DF2 missed our pass mark (0.5 eV and 15%). For 3 that burn two precursors' ligands, the mean absolute error was 5.53 eV (8.9% of the mean size) in rev-vdW-DF2, 4.46 (7.1%) in r²SCAN+rVV10, 5.67 (9.1%) in optB88-vdW and 4.88 (7.8%) in RPBE. So rev-vdW-DF2 missed our pass mark (the same).", "Against 15 barriers of small molecules on Ru, Rh, Ir and NiAl, derived from measurements (three are those of functionals that match molecular beams, one of them RPBE), the mean absolute error was 0.41 eV (46% of the mean size) in rev-vdW-DF2, 0.50 (55%) in r²SCAN+rVV10, 0.35 (39%) in optB88-vdW and 0.16 (18%) in RPBE. On average rev-vdW-DF2 put the 7 from the gas 0.56 eV (77%) too low, the 5 splittings on the surface 0.29 eV (31%) too low and the 3 recombinations 0.28 eV (22%) too high. In rev-vdW-DF2, 29 differences between them of over 0.2 eV (0.87 on average) were 58% off, and 86% had the right sign. So rev-vdW-DF2 missed our pass mark (0.2 eV and 25%, with differences under 50% off and 85% right in sign). RPBE met it. Trends between faces are barely tested. No measured case had a halogen, a precursor or a large ligand, or was on Mo or a silicide.", "Against 9 binding energies of H, O and small molecules on Ru, Rh and Ir, derived from measurements, the mean absolute error was 0.33 eV (29% of the mean size) in rev-vdW-DF2, 0.49 (43%) in r²SCAN+rVV10, 0.33 (29%) in optB88-vdW and 0.29 (25%) in RPBE. In rev-vdW-DF2, all of them were too strong. RPBE's error is mostly that of NH₃ and two alkanes, which it binds too weakly or not at all. In rev-vdW-DF2, 7 differences between them of over 0.2 eV (0.61 on average) were 25% off, and 100% had the right sign. So rev-vdW-DF2 missed our pass mark (0.2 eV and 25%, with differences under 50% off and 85% right in sign). Trends between faces are barely tested. No measured case had a halogen, a precursor or a large ligand, or was on Mo or a compound."], "this_network": {"fragments": 55, "steps": {"with a saddle": 62, "with no saddle on their lowest proposed path": 2, "with an estimated top": 5}, "layers": 11}, "how_steps_are_given": "Each functional's list is the reaction energy and the barrier (electronic, in eV), and log10 of the rate constant per second at 200, 300 and 400 °C. All are for the bare face, and count from reactants that lie apart, so crowding changes them. A rate is the constant times each reactant's coverage, and a landing's is for one site at its dose's pressure. The bonds and the prefactor are rev-vdW-DF2's, and the prefactor goes with the electronic barrier at 300 °C. The lists of fastest steps rank only scissions, chosen transfers and desorption, and not additions or most other reverse steps, which may be faster.", "cycle": {"simulation": "rev-vdW-DF2's at 400 °C", "outcome": "the cycles deposit an excess of the co-reactant's metal, with solid C favoured; the co-reactant by itself, from the clean face, goes on depositing its own metal", "route": "A closed route for one unit of film, which doesn't run at any useful rate. It's pieced together from the commonest steps in any of that simulation's cycles, with a preference for taking up a co-reactant and for ordinary by-products. It builds more of a large ligand than it takes up, by running that ligand's breakdown backwards. That is unlikely to be real, as the listed steps can make few other large molecules.", "net": {"reaction": "Ru(C6H6)(chd)(g) + Al(CH3)3(g) → RuAl(s) + chd(g) + 25/21 C6H6(g) + 3/14 H2(g) + 13/7 CH4(g)", "electronic energy, and free energy at 200, 300 and 400 °C with each gas at 1 bar, in eV": {"rev-vdW-DF2": [-2.91, -4.07, -4.3, -4.53], "r²SCAN+rVV10": [-2.95, -4.11, -4.34, -4.57], "optB88-vdW": [-2.87, -4.04, -4.27, -4.5], "RPBE": [-3.11, -4.27, -4.51, -4.73]}, "agreement": "The functionals agree on the sign at 300 °C, where they differ by up to 0.24 eV, or 6% of its mean size.", "by_other_methods": {"about": "Enthalpy at 298 K, partly from measurement. The gases and the solid's free atoms are in each method, in Gaussians, with rev-vdW-DF2's vibrations. The atoms condense by their elements' measured enthalpies of sublimation (CRC Handbook, 2000), and a compound forms from its elements in rev-vdW-DF2. It has no spin–orbit coupling, whose lowering of a heavy atom would put deposition further downhill. No rate or simulation uses it. Against the tabulated enthalpies of 12 reductions of gaseous halides and oxides by H₂, the mean absolute error was 0.46 eV (20% of the mean size) in ωB97M-V, 0.55 (23%) in ωB97M(2) and 0.35 (15%) in CCSD(T). So ωB97M-V missed our pass mark (0.5 eV and 15%). On the 26 reactions by which the slabs' methods were checked, the mean absolute error was 0.72 eV (21% of the mean size) in ωB97M-V, 0.85 (25%) in ωB97M(2) and 0.32 (9.4%) in CCSD(T). On the 3 that burn ligands, the mean absolute error was 1.68 eV (2.7% of the mean size) in ωB97M-V, 1.68 (2.7%) in ωB97M(2) and 0.32 (2.1%) in CCSD(T) (on the 1 that gave a value). No scored case had Rh or Ir.", "enthalpy_at_25_°C_eV": {"CCSD(T)": -2.54, "ωB97M-V": -3.0, "ωB97M(2)": -2.1}}}, "doses": [{"dose": "Ru(C6H6)(chd)", "sum": "Ru(C6H6)(chd)(g) + 4/21 cyclo[CCCCHCHCH]* → Ru(cyclo[CH2CHCHCHCHCH])* + 25/21 C6H6(g) + 3/14 H2(g)", "steps": [{"step": "Ru(C6H6)(chd)(g) → Ru(C6H6)(chd)*", "rev-vdW-DF2": [-0.63, 0.0, 3.7, 3.7, 3.6], "r²SCAN+rVV10": [-0.68, 0.0, 3.7, 3.7, 3.6], "optB88-vdW": [-0.75, 0.0, 3.7, 3.7, 3.6], "RPBE": [0.21, 0.21, -3.5, -2.8, -2.4]}, {"step": "Ru(C6H6)(chd)* → Ru(cyclo[CCHCHCHCHCH])(chd)* + H*", "rev-vdW-DF2": [-2.05, 0.66, 6.7, 7.6, 8.3], "r²SCAN+rVV10": [-1.82, 0.87, 4.5, 5.8, 6.7], "optB88-vdW": [-2.16, 0.67, 6.6, 7.5, 8.2], "RPBE": [-1.28, 1.18, 1.1, 3.0, 4.4], "bonds_at_the_saddle": "C–H 1.52 Å", "log10_prefactor": 13.4}, {"step": "Ru(cyclo[CCHCHCHCHCH])(chd)* → Ru(chd)* + cyclo[CCHCHCHCHCH]*", "rev-vdW-DF2": [0.25, 0.87, 4.0, 5.5, 6.6], "r²SCAN+rVV10": [0.34, 1.04, 2.3, 4.1, 5.4], "optB88-vdW": [0.17, 0.87, 4.1, 5.6, 6.7], "RPBE": [-0.4, 0.93, 3.5, 5.1, 6.2], "bonds_at_the_saddle": "Ru–C 3.34 Å", "log10_prefactor": 13.2}, {"step": "Ru(chd)* → Ru(cyclo[CH2CHCHCHCHCH])* + H*", "rev-vdW-DF2": [0.25, 0.57, 8.1, 9.0, 9.6], "r²SCAN+rVV10": [0.45, 0.59, 7.9, 8.8, 9.5], "optB88-vdW": [0.2, 0.63, 7.4, 8.4, 9.1], "RPBE": [0.24, 0.54, 8.4, 9.3, 9.8], "bonds_at_the_saddle": "C–H 1.45 Å", "log10_prefactor": 14.0}, {"step": "cyclo[CCCCHCHCH]* + H* → cyclo[CCCHCHCHCH]*", "times": "4/21", "rev-vdW-DF2": [-0.65, 0.96, 2.7, 4.5, 5.7], "r²SCAN+rVV10": [-0.7, 0.79, 4.5, 5.9, 7.0], "optB88-vdW": [-0.69, 1.12, 1.0, 3.0, 4.5], "RPBE": [-0.93, 1.09, 1.3, 3.3, 4.7], "bonds_at_the_saddle": "C–H 1.47 Å", "log10_prefactor": 12.9}, {"step": "cyclo[CCCHCHCHCH]* + H* → cyclo[CCHCHCHCHCH]*", "times": "4/21", "rev-vdW-DF2": [-0.32, 0.93, 3.2, 4.9, 6.1], "r²SCAN+rVV10": [-0.57, 0.73, 5.4, 6.7, 7.6], "optB88-vdW": [-0.23, 1.1, 1.5, 3.5, 4.9], "RPBE": [-0.36, 1.07, 1.7, 3.7, 5.1], "bonds_at_the_saddle": "C–H 1.46 Å", "log10_prefactor": 13.1}, {"step": "cyclo[CCHCHCHCHCH]* + H* → C6H6*", "times": "25/21", "rev-vdW-DF2": [-0.67, 1.22, 0.4, 2.6, 4.1], "r²SCAN+rVV10": [-0.73, 1.05, 2.1, 4.0, 5.4], "optB88-vdW": [-0.53, 1.38, -1.4, 1.1, 2.9], "RPBE": [-0.16, 1.38, -1.4, 1.1, 2.9], "bonds_at_the_saddle": "C–H 1.43 Å", "log10_prefactor": 13.3}, {"step": "C6H6* → C6H6(g)", "times": "25/21", "rev-vdW-DF2": [1.11, 1.11, 5.1, 7.1, 8.5], "r²SCAN+rVV10": [1.0, 1.0, 6.4, 8.2, 9.4], "optB88-vdW": [1.15, 1.15, 4.8, 6.8, 8.3], "RPBE": [0.08, 0.08, 13.0, 13.1, 13.1], "log10_prefactor": 16.9}, {"step": "2 H* → H2*", "times": "3/14", "rev-vdW-DF2": [0.34, 1.19, 0.7, 2.8, 4.3], "r²SCAN+rVV10": [0.15, 1.0, 2.8, 4.5, 5.8], "optB88-vdW": [0.44, 1.35, -1.0, 1.4, 3.2], "RPBE": [0.33, 1.31, -0.6, 1.8, 3.5], "bonds_at_the_saddle": "H–H 1.11 Å", "log10_prefactor": 13.3}, {"step": "H2* → H2(g)", "times": "3/14", "rev-vdW-DF2": [0.05, 0.05, 11.7, 11.7, 11.6], "r²SCAN+rVV10": [0.04, 0.04, 11.8, 11.7, 11.6], "optB88-vdW": [0.06, 0.06, 11.6, 11.6, 11.5], "RPBE": [-0.01, 0.0, 12.3, 12.1, 12.0], "log10_prefactor": 12.1}]}, {"dose": "Al(CH3)3", "sum": "Ru(cyclo[CH2CHCHCHCHCH])* + Al(CH3)3(g) → RuAl(s) + chd(g) + 4/21 cyclo[CCCCHCHCH]* + 13/7 CH4(g)", "steps": [{"step": "Al(CH3)3(g) → Al(CH3)3*", "rev-vdW-DF2": [-1.49, 0.0, 5.0, 4.9, 4.9], "r²SCAN+rVV10": [-1.71, 0.0, 5.0, 4.9, 4.9], "optB88-vdW": [-1.47, 0.0, 5.0, 4.9, 4.9], "RPBE": [-0.55, 0.0, 4.2, 3.4, 2.9]}, {"step": "Al(CH3)3* → Al(CH3)2* + CH3*", "rev-vdW-DF2": [0.43, 0.95, 3.7, 5.4, 6.6], "r²SCAN+rVV10": [0.63, 1.13, 1.8, 3.8, 5.3], "optB88-vdW": [0.37, 0.91, 4.1, 5.8, 6.9], "RPBE": [0.24, 0.85, 4.7, 6.3, 7.3], "bonds_at_the_saddle": "Al–C 3.68 Å", "log10_prefactor": 13.7}, {"step": "Al(CH3)2* → Al(CH3)* + CH3*", "rev-vdW-DF2": [0.34, 0.6, 6.4, 7.4, 8.2], "r²SCAN+rVV10": [0.66, 0.93, 2.8, 4.5, 5.7], "optB88-vdW": [0.33, 0.55, 6.9, 7.9, 8.6], "RPBE": [0.27, 0.68, 5.5, 6.7, 7.6], "bonds_at_the_saddle": "Al–C 3.56 Å", "log10_prefactor": 12.7}, {"step": "Al(CH3)* → Al* + CH3*", "rev-vdW-DF2": [-0.21, 0.18, 10.7, 11.0, 11.3], "r²SCAN+rVV10": [-0.04, 0.4, 8.4, 9.1, 9.6], "optB88-vdW": [-0.28, 0.11, 11.5, 11.7, 11.8], "RPBE": [-0.32, 0.21, 10.4, 10.8, 11.1], "bonds_at_the_saddle": "Al–C 2.97 Å", "log10_prefactor": 12.7}, {"step": "CH3* → CH2* + H*", "times": "8/7", "rev-vdW-DF2": [0.78, 1.94, -7.1, -3.8, -1.4], "r²SCAN+rVV10": [1.02, 2.0, -7.7, -4.3, -1.8], "optB88-vdW": [0.7, 2.04, -8.2, -4.7, -2.2], "RPBE": [0.83, 2.09, -8.7, -5.1, -2.5], "bonds_at_the_saddle": "C–H 1.45 Å", "log10_prefactor": 13.3}, {"step": "CH2* → CH* + H*", "times": "8/7", "rev-vdW-DF2": [0.54, 1.45, -1.0, 1.5, 3.2], "r²SCAN+rVV10": [0.58, 1.44, -0.9, 1.5, 3.3], "optB88-vdW": [0.58, 1.54, -2.0, 0.7, 2.5], "RPBE": [0.6, 1.62, -2.8, 0.0, 2.0], "bonds_at_the_saddle": "C–H 1.90 Å", "log10_prefactor": 14.2}, {"step": "2 CH* → C2H2*", "times": "8/21", "rev-vdW-DF2": [-0.87, 0.91, 2.8, 4.5, 5.7], "r²SCAN+rVV10": [-0.76, 0.92, 2.6, 4.4, 5.6], "optB88-vdW": [-1.01, 0.93, 2.5, 4.3, 5.5], "RPBE": [-1.04, 1.05, 1.2, 3.2, 4.6], "bonds_at_the_saddle": "C–C 2.32 Å", "log10_prefactor": 12.5}, {"step": "C2H2* → CHC* + H*", "times": "8/21", "rev-vdW-DF2": [0.5, 1.02, 3.8, 5.4, 6.6], "r²SCAN+rVV10": [0.53, 0.88, 5.2, 6.7, 7.7], "optB88-vdW": [0.55, 1.16, 2.2, 4.2, 5.5], "RPBE": [0.64, 1.27, 1.1, 3.3, 4.8], "bonds_at_the_saddle": "C–H 1.79 Å", "log10_prefactor": 14.4}, {"step": "CHC* → C2* + H*", "times": "4/21", "rev-vdW-DF2": [0.29, 0.69, 6.6, 7.7, 8.4], "r²SCAN+rVV10": [0.27, 0.68, 6.6, 7.7, 8.5], "optB88-vdW": [0.2, 0.64, 7.1, 8.1, 8.8], "RPBE": [0.33, 0.81, 5.3, 6.6, 7.5], "bonds_at_the_saddle": "C–H 1.88 Å", "log10_prefactor": 13.7}, {"step": "Ru(cyclo[CH2CHCHCHCHCH])* + H* → Ru(chd)*", "rev-vdW-DF2": [-0.25, 0.32, 9.1, 9.8, 10.2], "r²SCAN+rVV10": [-0.45, 0.14, 11.0, 11.3, 11.6], "optB88-vdW": [-0.2, 0.43, 7.9, 8.8, 9.4], "RPBE": [-0.24, 0.3, 9.3, 9.9, 10.4], "bonds_at_the_saddle": "C–H 1.45 Å", "log10_prefactor": 12.6}, {"step": "Ru(chd)* → Ru* + chd*", "note": "Its top isn't a converged saddle, but is held where a learned potential's was.", "rev-vdW-DF2": [0.91, 1.69, -4.6, -1.7, 0.4], "r²SCAN+rVV10": [1.27, 1.98, -7.7, -4.2, -1.7], "optB88-vdW": [0.73, 1.58, -3.4, -0.7, 1.3], "RPBE": [0.86, 1.76, -5.3, -2.2, -0.1], "log10_prefactor": 13.2}, {"step": "chd* → chd(g)", "rev-vdW-DF2": [1.75, 1.75, -0.1, 3.1, 5.3], "r²SCAN+rVV10": [1.69, 1.69, 0.6, 3.7, 5.8], "optB88-vdW": [1.82, 1.82, -0.8, 2.5, 4.8], "RPBE": [0.72, 0.72, 10.9, 12.2, 13.0], "log10_prefactor": 18.5}, {"step": "CHC* + CH* → CHCHC*", "times": "4/21", "rev-vdW-DF2": [-1.02, 0.69, 5.4, 6.7, 7.6], "r²SCAN+rVV10": [-1.02, 0.65, 5.8, 7.0, 7.9], "optB88-vdW": [-1.08, 0.78, 4.4, 5.9, 6.9], "RPBE": [-1.0, 0.82, 4.0, 5.5, 6.6], "bonds_at_the_saddle": "C–C 2.24 Å", "log10_prefactor": 12.8}, {"step": "CHCHC* + CH* → CHCHCHC*", "times": "4/21", "rev-vdW-DF2": [-0.57, 0.76, 4.7, 6.1, 7.2], "r²SCAN+rVV10": [-0.66, 0.74, 4.9, 6.3, 7.3], "optB88-vdW": [-0.58, 0.81, 4.2, 5.7, 6.8], "RPBE": [-0.64, 0.88, 3.5, 5.1, 6.3], "bonds_at_the_saddle": "C–C 2.47 Å", "log10_prefactor": 12.9}, {"step": "CHCHCHC* + C2* → CCHCHCHCC*", "times": "4/21", "rev-vdW-DF2": [-0.65, 0.21, 9.8, 10.2, 10.5], "r²SCAN+rVV10": [-0.59, 0.24, 9.5, 9.9, 10.2], "optB88-vdW": [-0.52, 0.25, 9.5, 9.9, 10.2], "RPBE": [-0.39, 0.37, 8.1, 8.8, 9.3], "bonds_at_the_saddle": "C–C 2.27 Å", "log10_prefactor": 12.1}, {"step": "CCHCHCHCC* → cyclo[CCCCHCHCH]*", "times": "4/21", "note": "Its top isn't a converged saddle, but is held where a learned potential's was.", "rev-vdW-DF2": [-1.29, 0.86, 4.5, 6.1, 7.2], "r²SCAN+rVV10": [-1.35, 0.83, 4.9, 6.4, 7.5], "optB88-vdW": [-1.33, 0.95, 3.6, 5.3, 6.6], "RPBE": [-1.68, 0.73, 5.9, 7.3, 8.2], "log10_prefactor": 13.7}, {"step": "CH3* + H* → CH4*", "times": "13/7", "rev-vdW-DF2": [-0.03, 1.46, -2.7, -0.1, 1.9], "r²SCAN+rVV10": [-0.25, 1.28, -0.8, 1.5, 3.2], "optB88-vdW": [0.07, 1.63, -4.5, -1.5, 0.6], "RPBE": [-0.14, 1.6, -4.2, -1.3, 0.8], "bonds_at_the_saddle": "C–H 1.52 Å", "log10_prefactor": 12.8}, {"step": "CH4* → CH4(g)", "times": "13/7", "rev-vdW-DF2": [0.12, 0.12, 11.4, 11.5, 11.4], "r²SCAN+rVV10": [0.13, 0.13, 11.3, 11.4, 11.4], "optB88-vdW": [0.15, 0.15, 11.1, 11.2, 11.2], "RPBE": [-0.04, 0.0, 13.0, 12.8, 12.6], "log10_prefactor": 12.5}, {"step": "Ru* → Ru(s)", "reaction_energy_eV": {"rev-vdW-DF2": -1.54, "r²SCAN+rVV10": -1.83, "optB88-vdW": -1.37, "RPBE": -1.11}}, {"step": "Ru(s) + Al* → RuAl(s)", "reaction_energy_eV": {"rev-vdW-DF2": -2.03, "r²SCAN+rVV10": -2.45, "optB88-vdW": -1.98, "RPBE": -2.0}}]}]}, "competing_reactions": {"fastest_steps_of_each_reactant_and_ligand": {"Ru(C6H6)(chd)*": [{"step": "Ru(C6H6)(chd)* → Ru(C6H6)(chd)(g)", "rev-vdW-DF2": [0.63, 0.63, 11.2, 12.2, 12.8], "r²SCAN+rVV10": [0.68, 0.68, 10.7, 11.8, 12.5], "optB88-vdW": [0.75, 0.75, 9.9, 11.1, 12.0], "RPBE": [-0.21, 0.0, 13.0, 13.1, 13.1], "log10_prefactor": 17.7}, {"step": "Ru(C6H6)(chd)* → Ru(cyclo[CCHCHCHCHCH])(chd)* + H*", "values": "as above"}, {"step": "Ru(C6H6)(chd)* → Ru(cyclo[CH2CHCHCHCHCH])(C6H6)* + H*", "rev-vdW-DF2": [-1.12, 0.76, 5.3, 6.4, 7.2], "r²SCAN+rVV10": [-0.7, 0.98, 3.0, 4.5, 5.5], "optB88-vdW": [-1.29, 0.8, 4.9, 6.1, 6.9], "RPBE": [-0.47, 1.12, 1.4, 3.2, 4.5], "bonds_at_the_saddle": "C–H 1.58 Å", "log10_prefactor": 13.1}], "Al(CH3)3*": [{"step": "Al(CH3)3* → Al(CH3)3(g)", "rev-vdW-DF2": [1.49, 1.49, 3.7, 6.3, 8.1], "r²SCAN+rVV10": [1.71, 1.71, 1.4, 4.4, 6.5], "optB88-vdW": [1.47, 1.47, 3.9, 6.5, 8.2], "RPBE": [0.55, 0.55, 13.0, 13.1, 13.1], "log10_prefactor": 19.4}, {"step": "Al(CH3)3* → Al(CH3)2* + CH3*", "values": "as above"}], "chd*": [{"step": "chd* → cyclo[CH2CHCHCHCHCH]* + H*", "rev-vdW-DF2": [0.14, 1.09, 3.0, 4.9, 6.2], "r²SCAN+rVV10": [0.38, 1.2, 1.8, 3.9, 5.4], "optB88-vdW": [0.06, 1.07, 3.3, 5.1, 6.4], "RPBE": [0.17, 1.1, 2.9, 4.8, 6.1], "bonds_at_the_saddle": "C–H 1.85 Å", "log10_prefactor": 14.5}, {"step": "chd* → chd(g)", "values": "as above"}], "C6H6*": [{"step": "C6H6* → C6H6(g)", "values": "as above"}, {"step": "C6H6* → cyclo[CCHCHCHCHCH]* + H*", "rev-vdW-DF2": [0.67, 1.88, -4.6, -1.3, 1.1], "r²SCAN+rVV10": [0.73, 1.79, -3.6, -0.4, 1.8], "optB88-vdW": [0.53, 1.91, -4.9, -1.5, 0.9], "RPBE": [0.16, 1.55, -1.0, 1.7, 3.6], "bonds_at_the_saddle": "C–H 1.43 Å", "log10_prefactor": 15.3}], "CH3*": [{"step": "CH3* → CH2* + H*", "values": "as above"}, {"step": "CH3* → CH3(g)", "rev-vdW-DF2": [2.35, 2.35, -8.4, -4.3, -1.4], "r²SCAN+rVV10": [2.12, 2.12, -5.9, -2.2, 0.3], "optB88-vdW": [2.38, 2.38, -8.7, -4.5, -1.6], "RPBE": [2.03, 2.03, -5.0, -1.5, 1.0], "log10_prefactor": 16.4}]}, "the_precursor_alone": {"about": "One dose and purge of the precursor on the clean face at 400 °C, in rev-vdW-DF2's simulation.", "gases_given_off_less_taken_up_per_nm2": {"H2(g)": 0.89, "Ru(C6H6)(chd)(g)": -0.85, "C6H6(g)": 0.54}, "left_on_each_nm2": {"Ru(cyclo[CH2CHCHCHCHCH])*": 0.76, "cyclo[CCCCHCHCH]*": 0.2, "cyclo[CCCHCHCHCH]*": 0.13, "Ru(C6H6)*": 0.066}, "one_of_its_routes": "Ru(C6H6)(chd)(g) → Ru(cyclo[CH2CHCHCHCHCH])* + C6H6(g) + 1/2 H2(g)", "steps": [{"step": "Ru(C6H6)(chd)(g) → Ru(C6H6)(chd)*", "values": "as above"}, {"step": "Ru(C6H6)(chd)* → Ru(cyclo[CCHCHCHCHCH])(chd)* + H*", "values": "as above"}, {"step": "Ru(cyclo[CCHCHCHCHCH])(chd)* → Ru(chd)* + cyclo[CCHCHCHCHCH]*", "values": "as above"}, {"step": "Ru(chd)* → Ru(cyclo[CH2CHCHCHCHCH])* + H*", "values": "as above"}, {"step": "cyclo[CCHCHCHCHCH]* + H* → C6H6*", "values": "as above"}, {"step": "C6H6* → C6H6(g)", "values": "as above"}, {"step": "2 H* → H2*", "times": "1/2", "values": "as above"}, {"step": "H2* → H2(g)", "times": "1/2", "values": "as above"}]}, "by_thermodynamics": {"about": "Each reactant's most favourable overall reaction by itself or with the film, whatever its rate, among the calculated solids and this network's gases, by rev-vdW-DF2's free energy at 300 °C.", "Ru(C6H6)(chd)": {"reaction": "Ru(C6H6)(chd)(g) → Ru(s) + 17/2 C(s) + 7/2 CH4(g)", "electronic energy, and free energy at 200, 300 and 400 °C with each gas at 1 bar, in eV": {"rev-vdW-DF2": [-5.39, -7.0, -7.3, -7.58], "r²SCAN+rVV10": [-5.57, -7.17, -7.47, -7.75], "optB88-vdW": [-5.54, -7.15, -7.45, -7.73], "RPBE": [-4.44, -6.05, -6.35, -6.63]}, "agreement": "The functionals agree on the sign at 300 °C, where they differ by up to 1.12 eV, or 16% of its mean size."}, "Al(CH3)3": {"reaction": "2 RuAl(s) + Al(CH3)3(g) → Ru2Al3(s) + 3/4 C(s) + 9/4 CH4(g)", "electronic energy, and free energy at 200, 300 and 400 °C with each gas at 1 bar, in eV": {"rev-vdW-DF2": [-2.11, -2.4, -2.47, -2.52], "r²SCAN+rVV10": [-2.29, -2.58, -2.64, -2.7], "optB88-vdW": [-1.95, -2.24, -2.3, -2.36], "RPBE": [-1.98, -2.27, -2.34, -2.4]}, "agreement": "The functionals agree on the sign at 300 °C, where they differ by up to 0.34 eV, or 14% of its mean size."}}, "decomposition_in_the_gas": {"method": "Single points in Gaussian bases in our DFT code, on PBE0-D3(BJ) structures, for the single steps that a search with the learned potential OrbMol-v2 found likeliest. Saddles have transition-state theory's rates, and bonds that break without one a ceiling, from rejoining at every collision. The rates are for 10 Pa of the vapour in 100 Pa of N2, and are forward ones alone, so less is lost where the products rejoin. Surfaces, chains and routes of several steps aren't counted, and can be far faster. Against 5 measured rates of silanes' and aluminium alkyls' eliminations at high pressure, the rates were off by a mean factor of 18.1 in ωB97M-V, 19.8 in PBE0-D3(BJ) and 86.0 in r²SCAN-D4. As free-energy barriers, in ωB97M-V, 8 differences between them of over 0.2 eV (0.68 on average) were 29% off, and 100% had the right sign. So ωB97M-V missed our pass mark (tenfold, with differences under 50% off and 85% right in sign). No transition metal's rate was checked, nor the slowing at low pressure. These rates aren't in the simulation.", "Ru(C6H6)(chd)": {"fastest_at_400_°C": "Ru(C6H6)(chd) → Ru(chd) + C6H6", "doubts": ["A cyclic diene can pass its hydrogens to the metal and on to another ligand, or lose them as H2, in several steps, which the total lacks.", "Some of these results are doubtful; see the notes after them."], "log10 of a ceiling on the calculated channels' forward rate per second at 200, 300 and 400 °C": {"ωB97M-V": [-14.0, -8.3, -4.3], "PBE0-D3(BJ)": [-14.0, -8.3, -4.3], "r²SCAN-D4": [-15.0, -9.1, -5.0], "ωB97M(2)": [-20.2, -13.4, -8.6], "CCSD(T)": [-17.6, -11.3, -6.8]}, "notes_on_the_results": {"doubts": ["ωB97M-V's energy of Ru(C6H6)(chd) → Ru(chd) + C6H6 is 33 kJ/mol below CCSD(T)'s 338 (both electronic), so the main value is unsure.", "The energy of Ru(C6H6)(chd) → Ru(chd) + C6H6 by ωB97M(2) lies 47 kJ/mol outside the other functionals' 305 to 314 (all electronic). Either side may be wrong."]}}, "Al(CH3)3": {"fastest_at_400_°C": "Al(CH3)3 → Al(CH3)2 + CH3", "log10 of a ceiling on the calculated channels' forward rate per second at 200, 300 and 400 °C": {"ωB97M-V": [-21.6, -14.8, -9.9], "PBE0-D3(BJ)": [-18.9, -12.6, -8.1], "r²SCAN-D4": [-17.6, -11.4, -7.1], "ωB97M(2)": [-21.1, -14.3, -9.6], "CCSD(T)": [-20.3, -13.7, -9.0]}}}}, "simulated_growth": {"about": "Simulated every 25 °C. Growth is the metal's atoms a nm² in the last cycle, and counts from 0.15. It's unlimited, as in chemical vapour deposition, if it's over 30 or if a dose of the precursor by itself still deposits over a quarter as much after 200 to 1,900 s of it, on the shared steps, which lack any traps or routes that this cycle's add. That deposit may then still be changing, by tenfold or more. What one reactant deposits otherwise is named at about that share, and etching is a net loss of the metal. Such rates assume an endless supply of gas. Self-limited growth needn't be saturated, since the cycle may clear the residues that stop a reactant by itself. A window is where growth is self-limited, the metal's share of the deposit is within 9 at.% of the film's, the precursor doesn't go on depositing with its residues, and no foreign solid is named. One is named only if it's favoured at the end of every dose (in unlimited growth, of the precursor's), among the elements and the incomplete set of compounds, nearly all binary, that were calculated. The face also has to hold over one atom a nm² of each of its foreign elements, even if only in whole ligands, so a solid may be favoured within a window too. Of several, the one that gains most for each of its atoms is named, though another may be more stable. All four functionals put every checked deposition from a halide, a carbonyl or RuO4 too far uphill, by about half of its enthalpy's mean size, so a lack of growth, or etching, may be false even where they agree.", "doubt": "Any metal from the precursor by itself grows at this compound face's rates, though it would soon cover the face, so such growth may be false. The precursor's carbon has no sink in the model's main runs, so any that stays shuts the face, and limits the growth by assumption. A lack of deposition by the precursor alone, or a window's upper end, is therefore no sign that it's stable. In the other limit, if its carbon can also become graphite with no barrier, which may be too easy, the precursor alone first goes on depositing at 475 °C in rev-vdW-DF2. Only bare C atoms and chains become graphite, so any other fragments can jam the face, and delay that by over 100 K.", "rev-vdW-DF2": {"outcomes": {"50 °C": "no growth of RuAl", "75 to 300 °C": "no growth of RuAl, with solid C favoured", "325 to 350 °C": "no growth of RuAl, with solid C favoured; the co-reactant by itself, from the clean face, goes on depositing its own metal", "375 to 400 °C": "the cycles deposit an excess of the co-reactant's metal, with solid C favoured; the co-reactant by itself, from the clean face, goes on depositing its own metal", "425 °C": "growth, off the film's composition, with solid C favoured; the co-reactant by itself, from the clean face, goes on depositing its own metal", "450 to 600 °C": "the cycles deposit an excess of the co-reactant's metal, off the film's composition, with solid C favoured; the co-reactant by itself, from the clean face, goes on depositing its own metal", "625 to 650 °C": "unlimited growth, off the film's composition, with solid C favoured; the co-reactant by itself, from the clean face, goes on depositing its own metal"}, "°C": [100, 150, 200, 250, 300, 350, 400], "Ru in a cycle": [0, 0, 0, 0, 0, 0.015, 0.11], "Al in a cycle": [0, 0, 0.013, 0, 0.04, 0.42, 4.7], "Ru from the precursor alone, with no sink for its carbon": [0, 0, 0, 0, 0, 0, 0.012], "Ru from the precursor alone, if its residues can form solids, and its carbon graphite, with no barrier": [0, 0, 0, 0, 0, 0, 0.015], "atoms from Al(CH3)3 alone, in one dose after a long exposure of the clean face": [0, 0, 0.0091, 0, 0.023, 0.56, 5.3], "still_changing_in_the_last_cycle": "225 and 300 to 325 °C", "C left in broken ligands by its first dose": [5.5, 5.1, 3.8, 1.8, 1.6, 1.7, 1.9], "at_350_°C_where_the_cycles_give_no_growth": {"left_on_each_nm2": {"Al*": 8.3, "Ru(cyclo[CH2CHCHCHCHCH])*": 2.0, "Ru(C6H6)*": 0.13, "cyclo[CCCHCHCHCH]*": 0.066}, "most_limiting_step": "Ru(chd)* → Ru* + chd*, in the dose and purge of Al(CH3)3. Its barrier on the bare face is 1.69 eV. Made ten times faster both ways, it raises the growth a few cycles later from 0.015 to 0.13, the most of 32 tried that pile up no residue. Over the last 20 of 200 more cycles the mean growth is 0.084 with that haste, and 0.015 without. It makes a bare adatom, which real growth may not need."}}, "r²SCAN+rVV10": {"outcomes": {"50 to 75 °C": "no growth of RuAl", "100 to 250 °C": "no growth of RuAl, with solid C favoured", "275 to 300 °C": "no growth of RuAl, with solid C favoured; the co-reactant by itself, from the clean face, goes on depositing its own metal", "325 to 550 °C": "the cycles deposit an excess of the co-reactant's metal, with solid C favoured; the co-reactant by itself, from the clean face, goes on depositing its own metal", "575 to 600 °C": "the cycles deposit an excess of the co-reactant's metal, off the film's composition, with solid C favoured; the co-reactant by itself, from the clean face, goes on depositing its own metal", "625 to 650 °C": "the cycles deposit an excess of the co-reactant's metal, off the film's composition; the co-reactant by itself, from the clean face, goes on depositing its own metal"}, "°C": [100, 150, 200, 250, 300, 350, 400], "Ru in a cycle": [0, 0, 0, 0, 0, 0, 0], "Al in a cycle": [0, 0, 0.007, 0.019, 0.78, 8.6, 68], "Ru from the precursor alone, with no sink for its carbon": [0, 0, 0, 0, 0, 0, 0], "Ru from the precursor alone, if its residues can form solids, and its carbon graphite, with no barrier": [0, 0, 0, 0, 0, 0, 0], "atoms from Al(CH3)3 alone, in one dose after a long exposure of the clean face": [0, 0, 0.0057, 0.021, 0.78, 8.7, 68], "still_changing_in_the_last_cycle": "250 °C", "C left in broken ligands by its first dose": [0.32, 0.39, 0.44, 0.19, 0.015, 0.034, 0.13], "at_300_°C_where_the_cycles_give_no_growth": {"left_on_each_nm2": {"Al*": 5.9, "Ru(cyclo[CH2CHCHCHCHCH])*": 1.2, "CH3*": 0.14, "Ru(C6H6)*": 0.06}, "most_limiting_step": "The face is still slowly filling with C, of which the doses remove less than they bring."}}, "optB88-vdW": {"outcomes": {"50 to 75 °C": "no growth of RuAl", "100 to 325 °C": "no growth of RuAl, with solid C favoured", "350 to 375 °C": "no growth of RuAl, with solid C favoured; the co-reactant by itself, from the clean face, goes on depositing its own metal", "400 to 450 °C": "growth, off the film's composition, with solid C favoured; the co-reactant by itself, from the clean face, goes on depositing its own metal", "475 to 550 °C": "the cycles deposit an excess of the co-reactant's metal, off the film's composition, with solid C favoured; the co-reactant by itself, from the clean face, goes on depositing its own metal", "575 to 600 °C": "the cycles deposit an excess of the co-reactant's metal, off the film's composition, with solid C favoured; a dose converts or removes nearly all of the main solid within reach, so the amounts may depend on that assumed depth; the co-reactant by itself, from the clean face, goes on depositing its own metal", "625 to 650 °C": "unlimited growth, off the film's composition, with solid C favoured; a dose converts or removes nearly all of the main solid within reach, so the amounts may depend on that assumed depth; the co-reactant by itself, from the clean face, goes on depositing its own metal"}, "°C": [100, 150, 200, 250, 300, 350, 400], "Ru in a cycle": [0, 0, 0, 0, 0.011, 0.026, 0.35], "Al in a cycle": [0, 0, 0.011, 0.0074, 0.055, 0.23, 3.0], "Ru from the precursor alone, with no sink for its carbon": [0, 0, 0, 0, 0.0071, 0.025, 0.014], "Ru from the precursor alone, if its residues can form solids, and its carbon graphite, with no barrier": [0, 0, 0, 0, 0.0071, 0.025, 0.021], "atoms from Al(CH3)3 alone, in one dose after a long exposure of the clean face": [0, 0, 0.0087, 0, 0.008, 0.31, 3.1], "still_changing_in_the_last_cycle": "325 to 375 °C", "earlier_cycles_that_did_grow_where_the_last_doesn't,_if_ten_or_more": {"375 °C": 27}, "C left in broken ligands by its first dose": [8.7, 8.3, 7.6, 5.8, 4.9, 4.9, 5.0], "at_375_°C_where_the_cycles_give_no_growth": {"left_on_each_nm2": {"Al*": 9.2, "cyclo[CCCHCHCHCH]*": 2.0, "Ru(cyclo[CH2CHCHCHCHCH])*": 0.38, "cyclo[CCCCHCHCH]*": 0.32}, "most_limiting_step": "Ru(chd)* → Ru* + chd*, in the dose and purge of Al(CH3)3. Its barrier on the bare face is 1.58 eV. Made ten times faster both ways, it raises the growth a few cycles later from 0.044 to 0.38, the most of 23 tried that pile up no residue. Over the last 20 of 200 more cycles the mean growth is 0.57 with that haste, and 0.0062 without. It makes a bare adatom, which real growth may not need."}}, "RPBE": {"outcomes": {"50 to 125 °C": "no growth of RuAl", "150 to 250 °C": "no growth of RuAl, with solid C favoured", "275 to 375 °C": "no growth of RuAl", "400 to 600 °C": "no growth of RuAl; the co-reactant by itself, from the clean face, goes on depositing its own metal", "625 to 650 °C": "the cycles deposit an excess of the co-reactant's metal; the co-reactant by itself, from the clean face, goes on depositing its own metal"}, "°C": [100, 150, 200, 250, 300, 350, 400], "Ru in a cycle": [0, 0, 0, 0, 0, 0, 0], "Al in a cycle": [0, 0, 0, 0.024, 0.06, 0.092, 0.12], "Ru from the precursor alone, with no sink for its carbon": [0, 0, 0, 0, 0, 0, 0], "Ru from the precursor alone, if its residues can form solids, and its carbon graphite, with no barrier": [0, 0, 0, 0, 0, 0, 0], "atoms from Al(CH3)3 alone, in one dose after a long exposure of the clean face": [0, 0, 0, 0.021, 0.059, 0.11, 0.18], "still_changing_in_the_last_cycle": "325 to 475 °C", "C left in broken ligands by its first dose": [0, 0, 0, 0, 0, 0, 0], "at_400_°C_where_the_cycles_give_no_growth": {"left_on_each_nm2": {"Al*": 4.2}}}, "rev-vdW-DF2, if every adsorbate crowds every other": {"50 to 75 °C": "no growth of RuAl", "100 to 325 °C": "no growth of RuAl, with solid C favoured", "350 °C": "no growth of RuAl, with solid C favoured; the co-reactant by itself, from the clean face, goes on depositing its own metal", "375 to 450 °C": "the cycles deposit an excess of the co-reactant's metal, with solid C favoured; the co-reactant by itself, from the clean face, goes on depositing its own metal", "475 to 650 °C": "the cycles deposit an excess of the co-reactant's metal; the co-reactant by itself, from the clean face, goes on depositing its own metal"}}, "one_simulated_cycle": {"about": "Cycle 69 of rev-vdW-DF2's simulation at 400 °C, on each nm². Only the largest amounts are given.", "doses": [{"dose": "Ru(C6H6)(chd)", "gases_given_off_less_taken_up": {"H2(g)": 0.16, "Ru(C6H6)(chd)(g)": -0.11, "C6H6(g)": 0.061, "CH3(g)": 0.007, "chd(g)": 0.0054}, "left_after_its_purge": {"Al*": 8.5, "Ru(cyclo[CH2CHCHCHCHCH])*": 1.3, "cyclo[CCCCHCHCH]*": 0.088, "Ru(C6H6)*": 0.055}, "change_in_solids": {"Al(s)": -0.098}}, {"dose": "Al(CH3)3", "gases_given_off_less_taken_up": {"CH3(g)": 11, "Al(CH3)3(g)": -4.7, "CH4(g)": 1.3, "H2(g)": 0.92, "C2H2(g)": 0.5, "C6H6(g)": 0.2, "C2H4(g)": 0.12}, "left_after_its_purge": {"Al*": 8.5, "Ru(cyclo[CH2CHCHCHCHCH])*": 1.2}, "change_in_solids": {"Al(s)": 4.2, "RuAl6(s)": 0.049}}]}, "simulated_window_up_to_400_°C": {"rev-vdW-DF2": "none", "r²SCAN+rVV10": "none", "optB88-vdW": "none", "RPBE": "none", "agreement": "No functional has one.", "rev-vdW-DF2, if every adsorbate crowds every other": "none"}}